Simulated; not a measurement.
{"formula": "PtN2S2", "space_group": "C2/m", "property": "effective masses", "method": {"name": "r²SCAN+rVV10 without spin–orbit coupling or phonons, as the bare bands' conductivity masses, averaged over each edge's carriers at 300 K", "program": "The DFT code and BoltzTraP2 26.3.1", "known_error": "In our tests against HSE06 with spin–orbit coupling, r²SCAN's mean masses were 8% off for the electrons of 12 semiconductors and 13% off for the holes of nine, which were mostly too light."}, "notes": ["The layers lie in the ab plane.", "A carrier's mass is the harmonic mean over directions.", "The distance to the next band is the least at one k-point, among the states within 0.1 eV of the edge.", "Coordinates of k are in the reciprocal axes of the conventional cell.", "The remaining notes are on the crystal's structure and ground state.", "The gap in r²SCAN+rVV10 is typically 20 to 30% too narrow, by our tests."], "caution": "Some of these results are doubtful; see the notes after them.", "structure": {"cell": {"a": 6.117, "b": 3.528, "c": 9.237, "beta": 95.18}, "sites": [["Pt", "2a", 0, 0, 0], ["N", "4i", 0.0416, 0, 0.45], ["S", "4i", 0.3149, 0, 0.8651]], "relaxed_in": "r²SCAN+rVV10", "starting_structure": "a calculated one from the Alexandria database"}, "values": {"electron_mass_mₑ": 0.75, "electron_masses_by_direction_mₑ": {"along a": 0.46, "along b": 0.59, "normal to the ab plane": 8.2}, "electron_mass_within_layers_mₑ": 0.52, "electron_density_of_states_mass_mₑ": 3.8, "effective_density_of_conduction_states_at_300_K_per_cm3": 1.9e+20, "conduction_bottom_at": "near k = (0, 0.5, 0.5)", "distance_to_the_next_conduction_band_eV": 0.58, "hole_mass_mₑ": 2.0, "hole_masses_by_direction_mₑ": {"along a": 1.4, "along b": 1.4, "normal to the ab plane": 26}, "hole_mass_within_layers_mₑ": 1.4, "hole_density_of_states_mass_mₑ": 14, "effective_density_of_valence_states_at_300_K_per_cm3": 1.3e+21, "valence_top_at": "near k = (0.28, 0.06, 0.06)", "distance_to_the_next_valence_band_eV": 0.04}, "ground_state": {"method": "r²SCAN+rVV10", "program": "dft", "energy_above_hull_meV_per_atom": 20, "magnetic_order": "none"}, "notes_on_the_results": {"notes": ["HSE06 puts the conduction bottom near k = (0.48, 0, −0.51), so the electrons' masses may differ from these.", "HSE06 puts the valence top near k = (0.46, 0.15, −0.38), so the holes' masses may differ from these.", "A check of the slopes at some points suggests that the interpolation makes the holes about 9% too light."]}, "run_times": {"this_property": ["r²SCAN+rVV10 single point with band energies, 3 runs (5 atoms, 98 k-points): from 6 s (bands at 2 k-points) to 9 s (bands at 265 k-points) on 4 vCPUs (AMD EPYC), summing to 24 s.", "r²SCAN+rVV10 single point with band energies, 3 runs (5 atoms, 98 k-points): from 6 s (bands at 304 k-points) to 9 s (bands at 320 k-points) on 16 vCPUs (AMD EPYC), summing to 21 s.", "BoltzTraP2, band interpolation and Boltzmann transport (5 atoms, 5 bands, 693 irreducible k-points): 12 s on 4 vCPUs (AMD EPYC).", "Together these used 8.0 vCPU-minutes."]}}